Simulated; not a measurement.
{"step": "CH3OH* → CH3* + OH*", "face": "Co(0001)", "about": "Part of a network of reactions for the thermal atomic layer deposition of Co on itself. The slab was cut from the crystal at rev-vdW-DF2's lattice (a = 2.478, c = 4.003 Å), and is 6.0 Å thick, with its lowest 50% of atoms held. It's a magnet in rev-vdW-DF2, with up to 1.7 μB on an atom, and the learned potentials that proposed its structures take no spin. In rev-vdW-DF2's tests of this slab with Cl, CO and an adatom, a finer k-mesh than the energies' moved an energy of adsorption by up to 0.02 eV (1.2%), a wider cell (where the site was the same) by 0.01 eV (0.7%), and more held layers by 0.02 eV (0.9%), where the percentages are of those energies' mean size. r²SCAN+rVV10 makes the clean slab a stronger magnet than rev-vdW-DF2 does (1.80 μB an atom against 1.67), and can stand apart on it: counted from CH₄ and H₂, it puts a C atom 0.67 eV higher, against at most 0.13 on the pure metals without spin.", "method": "Plane-wave PAW DFT in our DFT code. rev-vdW-DF2 made the structures and vibrations, from starts that learned potentials proposed, and r²SCAN+rVV10, optB88-vdW and RPBE are single points on those structures. optB88-vdW is close kin to rev-vdW-DF2, so their agreement shows little, and RPBE has no dispersion, so it binds large fragments too weakly. A star marks what is adsorbed. Each fragment is alone in its cell on a clean face, where a film that grows is crowded and rough. Energies are electronic, with no zero-point energy unless they say so. The slab is Co64, with its lowest 32 atoms held, in a cell of 0.85 nm² by 22.5 Å, with a dipole correction. Its k-mesh is 2×2 shifted for structures and 3×3 shifted for energies, which are extrapolated from a Gaussian smearing of 0.2 eV. Each energy had a search for lower electronic states. rev-vdW-DF2's also tested for a magnet, and the other methods have spin only where it found one. Wavenumbers are with the slab held still, so by the reduced mass the stretch of a bond to one of its atoms is too low, by up to about half where that atom is much the lighter. Reactants and products are each at their lowest found, and apart, from runs that aren't among those timed here. Free molecules and solids were relaxed in rev-vdW-DF2 too, in cells and meshes of their own, and each method has one cutoff for them and the slab. Atoms count as bonded within 1.22 times the sum of their covalent radii plus 0.1 Å, and hollows of different stacking aren't told apart.", "search": "The learned potential PET-MAD began 36 scans and 80 guesses with the bonds half made, and refined the lowest. Another learned potential climbed from 32 copies of the lowest tops. DFT tried 3 of the lowest paths, and a lower one may exist. Moves between sites and conformers are taken to be faster than the step. One calculator jumped between all these structures, which is the likely cause of any warning on its trajectory's energy.", "known_errors": ["Against 15 barriers of small molecules on Ru, Rh, Ir and NiAl, derived from measurements (three are those of functionals that match molecular beams, one of them RPBE), the mean absolute error was 0.41 eV (46% of the mean size) in rev-vdW-DF2, 0.50 (55%) in r²SCAN+rVV10, 0.35 (39%) in optB88-vdW and 0.16 (18%) in RPBE. On average rev-vdW-DF2 put the 7 from the gas 0.56 eV (77%) too low, the 5 splittings on the surface 0.29 eV (31%) too low and the 3 recombinations 0.28 eV (22%) too high. In rev-vdW-DF2, 29 differences between them of over 0.2 eV (0.87 on average) were 58% off, and 86% had the right sign. So rev-vdW-DF2 missed our pass mark (0.2 eV and 25%, with differences under 50% off and 85% right in sign). RPBE met it. Trends between faces are barely tested. No measured case had a halogen, a precursor or a large ligand, or was on Mo or a silicide.", "A random 162 steps were searched again on PET-MAD alone, about three times as hard and from another seed. In rev-vdW-DF2 its top was over 0.1 eV lower (about 14% of a typical barrier) in 24, and that much higher in 11. Only 10 of the lower ones were converged saddles that lead to the products, and those were at most 0.5 eV lower.", "As a test of the program alone, VASP made r²SCAN+rVV10 single points on the same structures for 1099 steps of smaller fragments without spin. Its barriers differed from our DFT code's by a mean 0.004 eV (0.6% of their mean size), and by at most 0.03."], "outcome": "On the lowest proposed path DFT couldn't converge this step's saddle, so the barrier is only an estimate, which may be too high or too low. The top is no stationary point: DFT relaxed it with its reacting coordinates held where PET-MAD's path was highest, and with springs on any other bond within the adsorbate that was about to part. Its distances from the slab were held too, as a first relaxation slid away from that point or was otherwise unsound. ", "reaction_energy_eV": {"rev-vdW-DF2": -0.97, "r²SCAN+rVV10": -1.31, "optB88-vdW": -0.88, "RPBE": -0.54, "range": "0.77 eV, 83% of their mean size (0.43 eV without RPBE)", "signs": "agree"}, "in_rev-vdW-DF2": {"apart": {"CH3OH*": "O to 1 Co", "CH3*": "C to 3 Co", "OH*": "O to 3 Co"}, "at_the_top": {"bonds_to_the_slab_Å": {"C1–Co(s)": [2.27], "H2–Co(s)": [1.7], "H4–Co(s)": [1.81], "O5–Co(s)": [2.13]}, "own_bonds_Å": {"C1–H2": 1.15, "C1–H3": 1.11, "C1–H4": 1.13, "C1–O5": 1.41, "O5–H6": 0.98}, "bader_charge_e": -0.04, "bader_charges_e": {"C1": 0.4, "H2": 0.03, "H3": 0.05, "H4": 0.0, "O5": -1.09, "H6": 0.56}, "work_function_eV": {"clean": 5.21, "with_it": 4.12}, "d_band_centre_of_the_bonded_atoms_when_clean_eV": -1.39, "moment_of_the_cell_μB": {"clean": 106.89, "with_it": 106.41}, "largest_move_of_a_slab_atom_Å": 0.09, "wavenumbers_cm-1": "54i 75 98 163 258 402 629 914 988 1065 1171 1269 1486 1650 2316 2517 2843 3526"}}, "notes": ["No barrier was sought between the gas and its adsorbed state."], "run_times": ["a search for a fragment's poses with the learned potential PET-MAD (70 atoms): 255 s on 16 vCPUs (Intel Xeon).", "a search for a step's saddles with the learned potential PET-MAD (70 atoms): 2,568 s on 16 vCPUs (AMD EPYC).", "rev-vdW-DF2 search for a saddle and its ends in our DFT code, with the learned potential PET-MAD choosing the steps, 2 runs (70 atoms): 2,624 to 9,154 s each on 16 vCPUs (Intel Xeon).", "rev-vdW-DF2 relaxation of a slab in our DFT code (64 atoms): 82 s on 16 vCPUs (Intel Xeon).", "rev-vdW-DF2 single point on a slab in our DFT code, with a search for lower electronic states, 3 runs (64 to 70 atoms): 138 to 294 s each on 16 vCPUs (AMD EPYC, Intel Xeon).", "r²SCAN+rVV10 single point on a slab in our DFT code, with a search for lower electronic states, 2 runs (64 to 70 atoms): 241 to 381 s each on 16 vCPUs (AMD EPYC, Intel Xeon).", "optB88-vdW single point on a slab in our DFT code, with a search for lower electronic states, 2 runs (64 to 70 atoms): 277 to 315 s each on 16 vCPUs (Intel Xeon).", "RPBE single point on a slab in our DFT code, with a search for lower electronic states, 2 runs (64 to 70 atoms): 124 to 131 s each on 16 vCPUs (AMD EPYC).", "searches for saddles and their ends with a learned potential, and not DFT (70 atoms): 22 s on one shared H100.", "rev-vdW-DF2 relaxation of a held top in our DFT code, with the learned potential PET-MAD choosing the steps (70 atoms): 134 s on 16 vCPUs (AMD EPYC).", "rev-vdW-DF2 force constants of an adsorbate by finite differences in our DFT code (70 atoms): 997 s on 16 vCPUs (Intel Xeon)."]}